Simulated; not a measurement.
{"formula": "CsLiY2S4", "space_group": "Cmcm", "property": "relaxed structure and formation energy", "method": {"name": "r²SCAN+rVV10", "program": "dft"}, "notes": ["A learned potential took the relaxation's first steps, and DFT finished it. No distortion of lower symmetry was looked for, except any that an order of spins or orbitals brings, so the crystal may be unstable against one.", "The hull is built from a list of measured and predicted phases of these elements, in the same method. Most of those were relaxed by a learned potential and then loosely by DFT, which in a few left the potential's cell as it was.", "In our tests the cohesive energies of 22 transition metals missed by 0.4 eV per atom on average, and a compound carries its elements' errors in proportion.", "A label such as S1 counts that element's sites, in the structure's order.", "Our list of phases has no other structure of this formula, so none was compared.", "The gap in r²SCAN+rVV10 is typically 20 to 30% too narrow, by our tests."], "values": {"formation_energy_eV_per_atom": -2.144, "energy_above_hull_meV_per_atom": 14, "cohesive_energy_eV_per_atom": 5.07, "band_gap_eV": 2.29, "gap_is_direct": false, "least_direct_gap_eV": 2.36, "density_g_per_cm3": 3.78, "volume_Å3_per_atom": 24.48, "magnetic_order": "none", "dimensions_of_bonding": 3, "is_polar": false, "nearest_neighbours_Å": {"Li–S": 2.35, "Y–S": 2.71, "Cs–S": 3.36}, "neighbours": {"Cs": "8 S (2 at 3.36, 4 at 3.46 and 2 at 3.80 Å) and 2 Li at 3.64 Å [1 more S at 4.21 Å]", "Li": "4 S (2 at 2.35 and 2 at 2.36 Å) [LiS₄ tetrahedron, angles 104 to 122°]", "Y": "6 S at 2.71 to 2.87 Å [YS₆ octahedron, angles 81 to 98°]", "S1": "4 Y at 2.87 Å and 2 Cs at 3.80 Å", "S2": "2 Li at 2.35 Å (119° apart), 2 Y at 2.74 Å and 2 Cs at 3.36 Å", "S3": "1 Li at 2.36 Å, 3 Y (2 at 2.71 and 1 at 2.72 Å) and 2 Cs at 3.46 Å"}, "shortest_distances_of_other_pairs_Å": {"Li–Y": 3.4}, "lowest_mixture_of_other_formulas": [{"formula": "CsYS2", "space_group": "P6_3/mmc", "share_of_atoms": 0.5, "formation_energy_eV_per_atom": -2.181, "structure_is_by_analogy": true}, {"formula": "LiYS2", "space_group": "R-3m", "share_of_atoms": 0.5, "formation_energy_eV_per_atom": -2.136, "structure_is_from": "the Materials Project"}], "energy_above_that_mixture_meV_per_atom": 14}, "structure": {"cell": {"a": 4.051, "b": 13.77, "c": 14.046}, "sites": [["Cs", "4c", 0, 0.1047, 0.25], ["Li", "4c", 0, 0.8243, 0.25], ["Y", "8f", 0, 0.3654, 0.0598], ["S", "4a", 0, 0, 0], ["S", "4c", 0, 0.4102, 0.25], ["S", "8f", 0, 0.2583, 0.6028]], "relaxed_in": "r²SCAN+rVV10", "before_relaxation": {"source": "a calculated one from the Alexandria database", "space_group": "Cmcm", "cell": {"a": 4.088, "b": 13.913, "c": 14.147}, "sites": [["Cs", "4c", 0, 0.1047, 0.25], ["Li", "4c", 0, 0.8252, 0.25], ["Y", "8f", 0, 0.3655, 0.0599], ["S", "4a", 0, 0, 0], ["S", "4c", 0, 0.4104, 0.25], ["S", "8f", 0, 0.2569, 0.6021]]}}, "notes_on_the_results": {"notes": ["Through its 4 S, Li shares edges with 4 Y, and corners with 2 Li (Li–S–Li 119°) and 2 Y. Through its 6 S, Y shares edges with 2 Li and 5 Y, and corners with 1 Li and 3 Y (Y–S–Y 154 to 180°). That count leaves out Cs.", "The formation energy is relative to bcc Cs, bcc Li, hcp Y (ferromagnetic in r²SCAN+rVV10, unlike the real metal; the moments lower that metal by about 40 meV per Y atom) and orthorhombic S₈.", "No moments survive from a start with parallel spins.", "The band gap is indirect, from a point near k = (0, 1, 0.44) to the zone-boundary point k = (0, 1, 0). At their nearest, the two edges' k-points lie 0.20 Å⁻¹ apart. The least direct gap lies at a point near k = (0, 1, 0.33). Here k is in the reciprocal axes of the conventional cell."], "on_the_method": {"known_error": "On compounds with a large volume per atom in our tests, it missed measured formation enthalpies by 0.06 eV per atom and volumes by 1.7% on average. Its competing phases and elements may have used any of our builds. Put on one zero, their energies agreed within 0.13 meV per atom in nine of ten, but about one magnetic run in fifty ended in another state."}}, "run_times": {"relaxation_and_ground_state": ["The learned potential PET-MAD, first guess at the structure, which DFT may not use (16 atoms): 9 s on 4 vCPUs (AMD EPYC).", "r²SCAN+rVV10 single point, 2 runs (16 atoms): 16 s (96 k-points) and 26 s (24 k-points, spin-polarised) on 4 vCPUs (Intel Xeon).", "r²SCAN+rVV10 relaxation (16 atoms, 24 k-points, 5 steps): 5 s on 16 vCPUs (AMD EPYC).", "r²SCAN+rVV10 single point with band energies, 2 runs (16 atoms, 24 k-points): 4 s (bands at 60 k-points) and 7 s (bands at 25 k-points) on 16 vCPUs.", "r²SCAN+rVV10 single point with band energies (16 atoms, 24 k-points, bands at 9 k-points): 20 s on 4 vCPUs (Intel Xeon).", "Together these used 9.0 vCPU-minutes."]}}